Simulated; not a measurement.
{"formula": "Li2MnAlS4", "space_group": "P2/m", "property": "effective masses", "method": {"name": "r²SCAN without spin–orbit coupling or phonons, as the bare bands' conductivity masses, averaged over each edge's carriers at 300 K", "program": "The DFT code and BoltzTraP2 26.3.1", "known_error": "Our tests don't cover masses that fail their checks, or that are from a gap under 0.1 eV."}, "notes": ["Carrier masses, by BoltzTraP2 on the DFT code's bands in r²SCAN without spin–orbit coupling, whose gap is 0.09 eV. They are averaged over the carriers in all of a band edge's valleys at 300 K, with one relaxation time. The figures in these notes are only a guide, and aren't given as values.", "The remaining notes are on the crystal's structure and ground state.", "r²SCAN can choose the wrong magnetic order, or give one to a crystal that really has none."], "caution": "Some of these results are doubtful; see the notes after them.", "values": {"electron_mass_mₑ": null, "hole_mass_mₑ": null}, "structure": {"cell": {"a": 6.193, "b": 3.463, "c": 6.394, "beta": 109.91}, "sites": [["Li", "1a", 0, 0, 0], ["Li", "1e", 0.5, 0.5, 0], ["Mn", "1f", 0, 0.5, 0.5], ["Al", "1g", 0.5, 0, 0.5], ["S", "2m", 0.2383, 0, 0.716], ["S", "2n", 0.2737, 0.5, 0.266]], "relaxed_in": "r²SCAN", "starting_structure": "a calculated one from the Alexandria database"}, "ground_state": {"method": "r²SCAN", "program": "dft", "energy_above_hull_meV_per_atom": 47, "magnetic_order": "antiferromagnetic", "kind_of_order_is_decided_in_this_method": false}, "notes_on_the_results": {"notes": ["Electrons: 0.24 mₑ at 16° from a, 0.89 along b and 4.81 at 16° from the normal to the ab plane, with a harmonic mean of 0.54. Their density-of-states mass, with all bands and valleys, is 1.61 mₑ. At the edge's own wavevector, the next band of its spin lies 1.73 eV higher. Among the states within 0.1 eV of the edge, that vertical distance falls to about 1.52 eV.", "Holes: 0.52 mₑ at 13° from a, 1.63 at 13° from the normal to the ab plane and 2.83 along b, with a harmonic mean of 1.03. Their density-of-states mass, with all bands and valleys, is 1.83 mₑ. At the edge's own wavevector, the next band of its spin lies 0.76 eV lower. Among the states within 0.1 eV of the edge, that vertical distance falls to about 0.63 eV.", "The magnetic cell is twice as large as the crystal's primitive cell. That folds the bands, so the next band can be the same one, brought from another wavevector.", "With a gap under 0.1 eV the masses are unsure, since a slight error in the levels could close it, or change a light mass greatly.", "The remaining notes are on the crystal's structure and ground state.", "The magnetic order is undecided, since the lowest states are too close to rank with confidence.", "Against the structure on which the magnetic orders were first compared, the lowest one's relaxation strains the crystal by up to 2.6% and shifts atoms by up to 0.12 Å.", "Calculated moments can open a gap as narrow as this crystal's in one that is really a metal, as r²SCAN's do in TaSe₂, though a real gap may also be wider."]}, "run_times": {"this_property": ["r²SCAN single point with band energies, 7 runs (16 atoms, 384 k-points, spin-polarised): from 20 s (bands at 58 k-points) to 96 s (bands at 291 k-points) on 16 vCPUs (Intel Xeon), summing to 5.3 min.", "BoltzTraP2, band interpolation and Boltzmann transport (16 atoms, 4 bands, 627 irreducible k-points): 32 s on 4 vCPUs (AMD EPYC).", "Together these used 87 vCPU-minutes."]}}